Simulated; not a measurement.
{"material": "W₅Si₃ on InGaAs₂(001)", "family": "metallic compounds on III–V and II–VI semiconductors", "design": {"semiconductor": "InGaAs2", "face": "(001)", "contact": "W5Si3"}, "name": "W₅Si₃ on InGaAs₂(001)", "semiconductor": "InGaAs2", "semiconductor_face": "(001)", "contact": "W5Si3", "contact_structure": "W₅Si₃ type", "contact_space_group": "I4/mcm", "spin": "none, so any magnetic order is left out", "terminating_element": null, "segregated_element": null, "method": "Periodic cells of alternating semiconductor and contact, each with two interfaces and its own orientation of the contact, which takes the strain. The learned potential PET-MAD chose each cell's endings and arrangement. Our DFT code then relaxed all but the semiconductor's middle in r²SCAN (PAW, 480 eV). A barrier joins r²SCAN's Fermi level to the bulk's HSE06 band edges through the electrostatic potential in that middle, with spin–orbit coupling in the valence edge. It and the interface energy are means of the cell's two interfaces. The interface energy is against the bulk semiconductor and the strained contact, whose strain energy is the learned potential's, at the chemical potentials given, which are in the middle of any range that is left free, and against the pure element for any added atoms. That with no reservoir has each cell at the potentials that favour it least, of those that the two crystals allow with the difference between the two mixed elements held as given. A relaxation has settled once its forces are under 0.12 eV/Å and the next step promises under 0.03 eV, or once they are under 0.35 eV/Å and two steps have gained under 0.03 eV.", "check_against_measurements": {"summary": "This method failed its comparison with measurements on such contacts. Against 47 published barriers of cleanly laid contacts on III–V crystals, nearly all pure metals and two on an antimony-covered face, it was 0.30 eV off (root mean square), and 0.19 eV too low on average. The difference between two contacts on one crystal was 0.22 eV off, which is worse than the 0.17 eV of predicting none, though the difference between two semiconductors under one metal did beat that. These compounds, the ordered alloys and interface energies are unchecked. So these values are this method's, and aren't known to be a real contact's.", "properties": {}}, "notes": ["with one cell, the barrier is that of the arrangement found, and another search could give a different one", "arsenic's chemical potential is against its layers as r²SCAN relaxed them, which lie much further apart than in grey arsenic", "every interface is clean and at 0 K; the search lets the outer 3 to 4 Å of each crystal mix, which for a reactive metal can take up most or all of the contact, as that may be only 11 Å thick", "the search is short and can miss the lowest arrangement, and the barriers have no image lowering or band bending", "the k-mesh is shifted to leave out the zone's centre, so states at a band's very edge aren't sampled; a negative barrier means that the Fermi level lies in the band, and its size is rough", "VASP supplied the band edges' small steps from the k-mesh to the true extrema, and the spin–orbit shift", "the two mixed elements' chemical potentials differ as the energies of formation of InAs and GaAs do, or as nearly as the contact allows", "InGaAs₂ is an ordered crystal, which stands for the alloy with equal parts"], "caution": "Some of these results are doubtful; see the notes after them.", "electron_barrier_eV": 0.07, "hole_barrier_eV": 0.45, "hse06_band_gap_eV": 0.52, "interface_energy_J_per_m2": 1.41, "interface_energy_with_no_reservoir_J_per_m2": 1.65, "values_are": "means over the cells", "cells_without_a_result": 0, "barrier_standard_error_eV": 0.17, "barrier_standard_error_is": "from the difference between a cell's two interfaces", "chemical_potentials_against_the_elements_eV": {"In": -0.36, "Ga": -0.49, "As": -0.36, "W": -0.13, "Si": -0.21}, "cells": [{"contact_face": "(100)", "contact_strains_percent": [-3.4, -6.0], "area_angstrom2": 86.3, "formula": "As45Ga20In20Si36W54", "electron_barrier_eV": 0.07, "hole_barrier_eV": 0.45, "interface_energy_J_per_m2": 1.41, "rough_electron_barriers_at_the_semiconductors_upper_and_lower_faces_from_the_field_in_its_middle_eV": [-0.09, 0.24], "k_mesh": [4, 4, 1], "largest_force_eV_per_angstrom": 0.047, "relaxation_settled": true, "thickest_mixed_layer_angstrom": 0.0, "contact_atoms": 90, "contact_atoms_over_3.6_angstrom_from_the_semiconductors": 61, "structure_from_the_learned_potential": {"lattice_angstrom": [[4.154, 8.308, 0.0], [-8.308, 4.154, 0.0], [2.004, -2.798, 40.382]], "species": ["W", "W", "W", "W", "W", "Si", "Si", "W", "W", "Si", "Si", "W", "W", "W", "W", "Si", "Si", "Si", "Si", "W", "W", "W", "As", "As", "As", "As", "As", "In", "In", "In", "In", "In", "As", "As", "As", "As", "As", "Ga", "Ga", "Ga", "Ga", "Ga", "As", "As", "As", "As", "As", "In", "In", "In", "In", "In", "As", "As", "As", "As", "As", "Ga", "Ga", "Ga", "Ga", "Ga", "As", "As", "As", "As", "As", "In", "In", "In", "In", "In", "As", "As", "As", "As", "As", "Ga", "Ga", "Ga", "Ga", "Ga", "As", "As", "As", "As", "As", "In", "In", "In", "In", "In", "As", "As", "As", "As", "As", "Ga", "Ga", "Ga", "Ga", "Ga", "As", "As", "As", "As", "As", "W", "Si", "Si", "Si", "Si", "W", "W", "W", "W", "Si", "Si", "W", "Si", "W", "Si", "W", "W", "W", "W", "W", "Si", "Si", "Si", "Si", "W", "W", "W", "W", "W", "W", "W", "W", "Si", "Si", "Si", "Si", "W", "W", "W", "W", "W", "W", "W", "W", "Si", "Si", "Si", "Si", "W", "W", "W", "W", "Si", "Si", "Si", "Si", "W", "W", "W", "W", "W", "W", "W", "W", "Si", "Si", "Si", "Si"], "cartesian_positions_angstrom": [[-4.139, 11.413, -16.305], [0.289, 4.626, -16.248], [0.021, 9.354, -16.251], [-3.926, 6.651, -16.191], [0.106, 1.806, -15.487], [0.178, 7.012, -15.414], [-1.967, 8.004, -15.449], [-5.976, 4.845, -15.412], [-2.094, 2.95, -15.441], [-6.064, 10.132, -15.295], [-4.046, 9.043, -15.339], [-1.741, 5.63, -14.693], [-2.06, 10.429, -14.743], [2.148, 8.36, -14.554], [-6.043, 7.685, -14.521], [-3.85, 4.463, -14.306], [-3.716, 12.255, -13.913], [-0.268, 3.636, -13.794], [0.44, 10.364, -13.848], [-0.62, 8.234, -13.369], [-3.412, 7.683, -13.354], [0.812, 5.808, -13.255], [-5.222, 5.771, -12.918], [-1.571, 6.09, -12.194], [-2.441, 9.778, -12.334], [-5.596, 8.478, -12.065], [1.58, 8.216, -12.068], [-2.111, 2.465, -10.786], [-6.184, 6.449, -10.352], [1.982, 6.311, -10.278], [-2.095, 6.937, -9.76], [-2.016, 9.744, -9.78], [-0.09, 2.079, -8.902], [-3.932, 2.105, -8.703], [-4.253, 10.399, -8.641], [0.059, 6.214, -8.522], [-4.256, 6.192, -8.584], [-4.163, 4.09, -7.27], [-4.25, 8.307, -7.235], [0.015, 0.068, -7.369], [-0.008, 4.054, -7.332], [0.11, 8.363, -7.243], [-6.248, 4.149, -5.94], [2.012, 4.14, -5.889], [2.159, 8.327, -5.897], [-2.07, 4.141, -5.931], [-2.069, 8.321, -5.955], [-2.077, 10.385, -4.323], [-6.231, 6.231, -4.323], [2.077, 6.231, -4.323], [-2.077, 2.077, -4.323], [-2.077, 6.231, -4.323], [-4.154, 2.077, -2.726], [-4.154, 6.231, -2.726], [-4.154, 10.385, -2.726], [0.0, 2.077, -2.726], [0.0, 6.231, -2.726], [-4.154, 4.154, -1.363], [-4.154, 8.308, -1.363], [0.0, 0.0, -1.363], [0.0, 4.154, -1.363], [0.0, 8.308, -1.363], [-6.231, 4.154, 0.0], [2.077, 4.154, 0.0], [2.077, 8.308, 0.0], [-2.077, 4.154, 0.0], [-2.077, 8.308, 0.0], [-2.077, 10.385, 1.597], [-6.231, 6.231, 1.597], [2.077, 6.231, 1.597], [-2.077, 2.077, 1.597], [-2.077, 6.231, 1.597], [-4.154, 2.077, 3.195], [-4.154, 6.231, 3.195], [-4.154, 10.385, 3.195], [0.0, 2.077, 3.195], [0.0, 6.231, 3.195], [-4.154, 4.154, 4.557], [-4.154, 8.308, 4.557], [0.0, 0.0, 4.557], [0.0, 4.154, 4.557], [0.0, 8.308, 4.557], [-6.24, 4.129, 5.948], [2.079, 4.145, 5.905], [2.088, 8.327, 5.945], [-2.093, 4.123, 5.931], [-2.065, 8.33, 5.942], [-2.092, 6.22, 7.476], [2.156, 6.22, 7.48], [-6.312, 6.231, 7.493], [-2.096, 2.076, 7.575], [-2.064, 10.386, 7.584], [0.044, 6.118, 9.001], [-4.212, 6.308, 9.04], [-0.018, 2.125, 9.198], [-4.147, 10.334, 9.2], [0.004, 10.377, 9.269], [-0.193, 8.119, 10.366], [-3.938, 4.305, 10.416], [4.12, 8.31, 10.455], [-4.2, 8.238, 10.634], [0.097, 4.219, 10.638], [1.794, 7.752, 11.9], [-1.971, 4.878, 11.904], [-2.118, 7.618, 11.901], [-5.928, 4.611, 11.988], [-6.187, 8.3, 12.263], [-8.298, 4.174, 13.021], [-3.811, 10.062, 13.338], [-0.232, 2.44, 13.346], [0.368, 8.589, 13.548], [-4.356, 3.976, 13.587], [2.12, 6.505, 14.166], [-6.152, 6.035, 14.167], [-2.049, 8.617, 14.281], [-1.966, 3.906, 14.304], [0.069, 5.239, 14.753], [-4.095, 7.298, 14.758], [-6.503, 3.226, 14.839], [-2.014, 6.265, 14.909], [-1.67, 1.005, 14.921], [-6.164, 8.347, 14.983], [-4.081, 2.109, 15.149], [0.04, 7.542, 15.837], [-4.064, 4.997, 15.855], [0.183, 2.917, 15.862], [-4.2, 9.62, 15.862], [2.601, 7.455, 16.584], [-1.719, 9.594, 16.661], [-6.628, 5.06, 16.564], [-2.308, 2.948, 16.685], [-5.427, 7.176, 17.191], [-1.285, 5.131, 17.153], [1.405, 5.349, 17.194], [-2.736, 7.408, 17.156], [-0.655, 1.179, 17.769], [-4.824, 3.27, 17.762], [-3.364, 11.344, 17.77], [0.796, 9.259, 17.76], [0.406, 3.321, 18.335], [-3.73, 5.386, 18.329], [-4.433, 9.206, 18.335], [-0.29, 7.14, 18.326], [2.248, 6.994, 19.175], [-1.904, 9.073, 19.183], [-6.271, 5.533, 19.173], [-2.12, 3.461, 19.196], [0.062, 5.227, 19.991], [-4.093, 7.295, 19.986], [-6.169, 8.341, 19.99], [-2.014, 6.262, 19.99], [-2.014, 1.072, 19.964], [-6.167, 3.155, 19.989], [-8.24, 4.192, 19.986], [-4.095, 2.11, 19.962], [0.17, 8.036, 20.771], [-3.985, 10.115, 20.765], [-0.039, 2.417, 20.771], [-4.193, 4.49, 20.784], [-1.668, 4.353, 21.676], [-5.819, 6.413, 21.642], [1.804, 6.104, 21.643], [-2.365, 8.18, 21.63], [2.877, 8.236, 22.173], [-1.29, 10.314, 22.2], [-2.754, 2.226, 22.16], [-6.889, 4.29, 22.224], [-0.663, 6.396, 22.775], [-4.798, 8.438, 22.778], [0.8, 4.067, 22.76], [-3.366, 6.143, 22.787], [0.542, 8.512, 23.318], [-3.799, 10.6, 23.311], [-0.402, 1.982, 23.293], [-4.391, 4.003, 23.337]]}, "structure_relaxed_in_r2scan": {"lattice_angstrom": [[4.154, 8.308, 0.0], [-8.308, 4.154, 0.0], [1.946, -2.768, 40.491]], "species": ["W", "W", "W", "W", "W", "Si", "Si", "W", "W", "Si", "Si", "W", "W", "W", "W", "Si", "Si", "Si", "Si", "W", "W", "W", "As", "As", "As", "As", "As", "In", "In", "In", "In", "In", "As", "As", "As", "As", "As", "Ga", "Ga", "Ga", "Ga", "Ga", "As", "As", "As", "As", "As", "In", "In", "In", "In", "In", "As", "As", "As", "As", "As", "Ga", "Ga", "Ga", "Ga", "Ga", "As", "As", "As", "As", "As", "In", "In", "In", "In", "In", "As", "As", "As", "As", "As", "Ga", "Ga", "Ga", "Ga", "Ga", "As", "As", "As", "As", "As", "In", "In", "In", "In", "In", "As", "As", "As", "As", "As", "Ga", "Ga", "Ga", "Ga", "Ga", "As", "As", "As", "As", "As", "W", "Si", "Si", "Si", "Si", "W", "W", "W", "W", "Si", "Si", "W", "Si", "W", "Si", "W", "W", "W", "W", "W", "Si", "Si", "Si", "Si", "W", "W", "W", "W", "W", "W", "W", "W", "Si", "Si", "Si", "Si", "W", "W", "W", "W", "W", "W", "W", "W", "Si", "Si", "Si", "Si", "W", "W", "W", "W", "Si", "Si", "Si", "Si", "W", "W", "W", "W", "W", "W", "W", "W", "Si", "Si", "Si", "Si"], "cartesian_positions_angstrom": [[-4.1, 11.386, -16.309], [0.347, 4.574, -16.246], [0.094, 9.332, -16.227], [-3.92, 6.633, -16.207], [0.119, 1.767, -15.458], [0.226, 6.978, -15.39], [-1.931, 7.976, -15.453], [-5.939, 4.79, -15.491], [-2.075, 2.919, -15.496], [-6.011, 10.086, -15.273], [-4.014, 9.026, -15.328], [-1.698, 5.579, -14.685], [-2.003, 10.405, -14.772], [2.21, 8.373, -14.586], [-5.985, 7.649, -14.502], [-3.817, 4.474, -14.365], [-3.649, 12.205, -13.949], [-0.237, 3.57, -13.784], [0.543, 10.388, -13.813], [-0.573, 8.265, -13.409], [-3.371, 7.595, -13.404], [0.823, 5.753, -13.276], [-5.268, 5.696, -12.907], [-1.497, 6.129, -12.164], [-2.424, 9.707, -12.341], [-5.539, 8.442, -12.06], [1.612, 8.219, -12.088], [-2.128, 2.545, -10.892], [-6.235, 6.478, -10.306], [2.005, 6.29, -10.312], [-2.109, 6.964, -9.712], [-2.034, 9.751, -9.736], [-0.146, 2.091, -8.881], [-3.913, 2.115, -8.723], [-4.272, 10.428, -8.616], [0.078, 6.198, -8.534], [-4.28, 6.18, -8.568], [-4.175, 4.079, -7.267], [-4.262, 8.308, -7.234], [-0.002, 0.094, -7.354], [-0.019, 4.055, -7.325], [0.114, 8.367, -7.272], [-6.259, 4.15, -5.932], [2.004, 4.14, -5.882], [2.142, 8.329, -5.89], [-2.081, 4.149, -5.925], [-2.071, 8.318, -5.962], [-2.077, 10.385, -4.323], [-6.231, 6.231, -4.323], [2.077, 6.231, -4.323], [-2.077, 2.077, -4.323], [-2.077, 6.231, -4.323], [-4.154, 2.077, -2.726], [-4.154, 6.231, -2.726], [-4.154, 10.385, -2.726], [0.0, 2.077, -2.726], [0.0, 6.231, -2.726], [-4.154, 4.154, -1.363], [-4.154, 8.308, -1.363], [0.0, 0.0, -1.363], [0.0, 4.154, -1.363], [0.0, 8.308, -1.363], [-6.231, 4.154, 0.0], [2.077, 4.154, 0.0], [2.077, 8.308, 0.0], [-2.077, 4.154, 0.0], [-2.077, 8.308, 0.0], [-2.077, 10.385, 1.597], [-6.231, 6.231, 1.597], [2.077, 6.231, 1.597], [-2.077, 2.077, 1.597], [-2.077, 6.231, 1.597], [-4.154, 2.077, 3.195], [-4.154, 6.231, 3.195], [-4.154, 10.385, 3.195], [0.0, 2.077, 3.195], [0.0, 6.231, 3.195], [-4.154, 4.154, 4.557], [-4.154, 8.308, 4.557], [0.0, 0.0, 4.557], [0.0, 4.154, 4.557], [0.0, 8.308, 4.557], [-6.239, 4.129, 5.93], [2.08, 4.155, 5.897], [2.09, 8.336, 5.928], [-2.089, 4.127, 5.922], [-2.062, 8.341, 5.925], [-2.067, 6.233, 7.46], [2.186, 6.235, 7.471], [-6.315, 6.23, 7.474], [-2.086, 2.079, 7.573], [-2.05, 10.39, 7.58], [0.07, 6.159, 8.986], [-4.198, 6.308, 8.994], [-0.005, 2.138, 9.187], [-4.131, 10.337, 9.194], [0.014, 10.39, 9.259], [-0.164, 8.146, 10.392], [-3.954, 4.322, 10.403], [4.162, 8.32, 10.458], [-4.222, 8.217, 10.624], [0.108, 4.254, 10.62], [1.832, 7.788, 11.935], [-1.977, 4.853, 11.875], [-2.126, 7.643, 11.875], [-5.938, 4.673, 11.961], [-6.206, 8.312, 12.249], [-8.281, 4.172, 13.007], [-3.804, 10.111, 13.372], [-0.273, 2.387, 13.368], [0.371, 8.538, 13.568], [-4.426, 3.989, 13.574], [2.112, 6.521, 14.196], [-6.181, 5.997, 14.192], [-2.043, 8.633, 14.282], [-2.02, 3.876, 14.289], [0.047, 5.236, 14.776], [-4.111, 7.28, 14.773], [-6.524, 3.194, 14.969], [-2.031, 6.257, 14.941], [-1.686, 1.016, 15.003], [-6.186, 8.335, 14.989], [-4.108, 2.104, 15.12], [0.015, 7.538, 15.852], [-4.078, 4.981, 15.855], [0.145, 2.919, 15.881], [-4.207, 9.599, 15.885], [2.623, 7.445, 16.593], [-1.7, 9.6, 16.7], [-6.692, 5.06, 16.587], [-2.367, 2.921, 16.705], [-5.448, 7.15, 17.232], [-1.347, 5.087, 17.2], [1.389, 5.359, 17.238], [-2.709, 7.434, 17.196], [-0.678, 1.177, 17.814], [-4.824, 3.301, 17.8], [-3.382, 11.329, 17.816], [0.754, 9.219, 17.791], [0.407, 3.318, 18.388], [-3.758, 5.411, 18.371], [-4.463, 9.194, 18.392], [-0.303, 7.102, 18.38], [2.226, 6.984, 19.203], [-1.923, 9.05, 19.216], [-6.283, 5.531, 19.203], [-2.138, 3.461, 19.207], [0.047, 5.212, 20.066], [-4.108, 7.29, 20.055], [-6.181, 8.342, 20.069], [-2.033, 6.239, 20.066], [-2.032, 1.067, 20.022], [-6.183, 3.138, 20.042], [-8.256, 4.18, 20.043], [-4.112, 2.102, 20.006], [0.154, 8.018, 20.857], [-4.003, 10.094, 20.862], [-0.054, 2.413, 20.856], [-4.21, 4.493, 20.878], [-1.667, 4.343, 21.748], [-5.838, 6.43, 21.722], [1.766, 6.1, 21.735], [-2.38, 8.135, 21.711], [2.868, 8.23, 22.246], [-1.327, 10.274, 22.257], [-2.778, 2.225, 22.232], [-6.88, 4.316, 22.283], [-0.677, 6.398, 22.882], [-4.8, 8.458, 22.89], [0.789, 4.044, 22.886], [-3.413, 6.081, 22.892], [0.575, 8.496, 23.409], [-3.768, 10.618, 23.385], [-0.443, 1.976, 23.388], [-4.467, 3.966, 23.443]]}}], "notes_on_the_results": {"notes": ["in cell 1 the two interfaces together are rich in the semiconductor's anions, as the search could choose among a face's endings and add atoms; a real contact with fewer to draw on could have another barrier", "at electron barriers under 0.17 eV the Fermi level is inside r²SCAN's own conduction band, whose electrons may hold the barrier up", "the search could add or remove atoms at the chemical potentials given, as if from a reservoir, and the interface energy includes what that gained; had the two crystals been their only source, with pure elements left over or the alloy's proportions shifted, the same cells would give 1.65 J/m², or less if those elements reacted in turn", "along (001) this ordered alloy is a stack of pure planes, and the search tried only three of each face's four endings, so which parent compound's layer meets the contact, and a surplus of up to a plane, may come from that limit or from only a slight preference", "the calculated gap is 0.2 to 0.4 eV narrower than the measured one"]}, "run_times": ["structure search with the learned potential PET-MAD (175 atoms): 712 s on 16 vCPUs (Intel Xeon).", "r²SCAN relaxation in our DFT code (175 atoms): 560 s on 16 vCPUs (AMD EPYC).", "r²SCAN single point in our DFT code (175 atoms): 537 s on 60 vCPUs (AMD EPYC)."]}